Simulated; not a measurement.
{"formula": "Ca3Ag3P", "space_group": "Cmcm", "property": "plasma frequency and Fermi velocity", "method": {"name": "r²SCAN", "program": "The DFT code and BoltzTraP2 26.3.1", "known_error": "In our tests on 28 metals, its plasma frequencies missed the measured ones by 13% in the median and were mostly too high, most of all in the magnets Fe and FeSn, at 1.7 and 2.6 times the measured."}, "notes": ["BoltzTraP2 interpolated the bands from 736 irreducible k-points. The sums over the Fermi surface are at 300 K, without spin–orbit coupling. The plasma frequency is Drude's, unscreened. All electrons are taken to have one mean free path λ, which isn't calculated. Correlations that make electrons heavier are left out."], "values": {"plasma_frequency_eV": 2.91, "rms_fermi_velocity_1e5_m_per_s": 5.03, "resistivity_times_mean_free_path_1e-16_ohm_m2": 33.1, "lowest_plasma_frequency_eV": 1.03, "highest_plasma_frequency_eV": 3.99, "resistivity_times_mean_free_path_along_best_axis_1e-16_ohm_m2": 19.0, "resistivity_times_mean_free_path_along_worst_axis_1e-16_ohm_m2": 174}, "structure": {"cell": {"a": 7.222, "b": 21.709, "c": 4.377}, "sites": [["Ca", "4c", 0, 0.071, 0.25], ["Ca", "8g", 0.2444, 0.3169, 0.25], ["Ag", "4c", 0, 0.5906, 0.25], ["Ag", "8g", 0.1983, 0.4594, 0.25], ["P", "4c", 0, 0.2088, 0.25]], "relaxed_in": "r²SCAN", "starting_structure": "a calculated one from the Open Quantum Materials Database"}, "ground_state": {"method": "r²SCAN", "program": "dft", "energy_above_hull_meV_per_atom": 42, "magnetic_order": "none"}, "notes_on_the_results": {"notes": ["The plasma frequency is 3.99 eV along c, 2.89 along a and 1.03 along b, with a root mean square of 2.91. On their own k-mesh, these sums have 0.31 states per eV and atom at the Fermi level.", "The resistivity times λ is 19.0 × 10⁻¹⁶ Ω m² along c, 31.1 along a and 174 along b, with a harmonic mean of 33.1."]}, "run_times": {"this_property": ["r²SCAN single point with band energies, 7 runs (14 atoms, 144 k-points): from 10 s (bands at 56 k-points) to 44 s (bands at 320 k-points) on 16 vCPUs (AMD EPYC), summing to 3.5 min.", "BoltzTraP2, band interpolation and Boltzmann transport, 4 runs (14 atoms, 6 bands): from 3 s (56 irreducible k-points) to 6 s (736 irreducible k-points) on 4 vCPUs (AMD EPYC), summing to 17 s.", "Together these used 57 vCPU-minutes."]}}